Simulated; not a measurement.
{"formula": "CsPSeS2", "space_group": "Immm", "property": "lattice thermal conductivity", "of": {"temperature_K": 600}, "method": {"name": "the phonons' Boltzmann equation with three-phonon, four-phonon and isotope scattering, and wave-like tunnelling between branches, on forces from r²SCAN+rVV10", "program": "The DFT code, phono3py 4.13 and FourPhonon 1.3, with our own scripts for the force constants", "known_error": "In our tests near 300 K, some in PBEsol, crystals that were too anharmonic for this method or had imaginary modes came out at 0.3 to 4 times the measured value."}, "notes": ["The crystal is taken as perfectly ordered, and any mixing of its elements on one kind of site, as in a solid solution, would usually lower the conductivity, and greatly if their masses differ widely.", "Wavevectors q are in the reciprocal axes of the conventional cell.", "The remaining notes are on the crystal's structure and ground state.", "The gap in r²SCAN+rVV10 is typically 20 to 30% too narrow, by our tests."], "caution": "Some of these results are doubtful; see the notes after them.", "values": {"conductivity_W_per_m_K": null}, "structure": {"cell": {"a": 7.272, "b": 8.601, "c": 9.633}, "sites": [["Cs", "4g", 0, 0.2681, 0], ["P", "4i", 0, 0, 0.3364], ["Se", "4h", 0, 0.1964, 0.5], ["S", "8m", 0.2339, 0, 0.2314]], "relaxed_in": "r²SCAN+rVV10", "starting_structure": "a calculated one, made by putting other elements into a structure from the Materials Project or the Crystallography Open Database and relaxing it with the learned potential PET-OMat"}, "ground_state": {"method": "r²SCAN+rVV10", "program": "dft", "energy_above_hull_meV_per_atom": 5, "magnetic_order": "none"}, "notes_on_the_results": {"notes": ["The conductivity isn't settled, since at 600 K the calculated widths of its phonons are on average 10.4% of their frequencies, and we trust this perturbation theory only up to 8%. Without four-phonon scattering, whose calculated rates are unsure once they are so high, the mean width would be 6.8%. The fitted force constants give no imaginary phonon.", "The solution itself came to 0.40 W/(m K), as a mean over directions. That and the figures below may be far off, and count as no values. In our tests, crystals that were too anharmonic mostly came out at 0.4 to 0.9 times their measured conductivities, but CuI at 4 times. The force constants were fitted to the forces in 128 randomly displaced supercells, with Born charges found by perturbation theory with r²SCAN.", "By direction, the solution came to 0.59 W/(m K) along a, 0.23 along b and 0.39 along c.", "The heat capacity is 1.33 MJ/(m³ K). In displacements as large as classical thermal motion's, the cubic forces are 27% of the harmonic ones. The strongest bonds set that figure, which says little of a loosely held atom. Over all the modes, most of which carry little heat, the phonons' widths are on average 10.4% of their frequencies, and would be 6.8% without four-phonon scattering. Four-phonon collisions make 29% of the scattering of those that carry the heat.", "Half of the heat is carried by phonons below 27 cm⁻¹, and nine tenths below 76, in a spectrum that reaches 675 and whose widest gap runs from 324 to 421. Half is carried by free paths of over 3.9 nm, in modes that hold 1.7% of the heat capacity. Half is carried by phonons that are faster than 1.6 km/s, and half by those that live longer than 2.1 ps. These medians follow whichever modes still carry the heat, so more scattering can raise them. Those figures are of the mean over directions. In the worst one, half of the heat is carried by modes that hold 0.36% of the heat capacity, and the carriers' velocities have a median component that way of 1.0 km/s, and their lifetimes a median of 3.8 ps. In the best, those are 1.2%, 1.7 km/s and 1.6 ps.", "By frequency, in steps of 50 cm⁻¹ from zero, the shares of the heat are 77, 14, 0, 0, 0, 0, 2, 0 and 1%, with 5% above 450. By branch, counted from the lowest at each wavevector, the first 6 carry 20, 27, 21, 11, 5 and 4%, and the other 24 together 13%.", "These are the 8 modes with the largest shares of the heat on this mesh of 882 wavevectors, each with its number of equivalent wavevectors, its frequency, speed and lifetime, and their joint share: branch 3 at q = (0, 0, 1/7), ×2, 13 cm⁻¹, 2.6 km/s, 18 ps, 2.4%; branch 3 at q = (1/9, 0, 1/7), ×4, 19 cm⁻¹, 2.9 km/s, 7.6 ps, 2.2%; branch 3 at q = (1/9, 0, 0), ×2, 17 cm⁻¹, 3.2 km/s, 9.5 ps, 2.0%; branch 3 at q = (0, 1/7, 0), ×2, 12 cm⁻¹, 2.1 km/s, 19 ps, 2.0%; branch 3 at q = (1/9, 1/7, 0), ×4, 18 cm⁻¹, 2.9 km/s, 5.3 ps, 1.7%; branch 1 at q = (0, 1/7, 1/7), ×4, 8 cm⁻¹, 1.1 km/s, 36 ps, 1.6%; branch 2 at q = (1/9, 0, 1/7), ×4, 13 cm⁻¹, 1.9 km/s, 12 ps, 1.6%; branch 2 at q = (1/9, 1/7, 1/7), ×8, 17 cm⁻¹, 2.0 km/s, 5.6 ps, 1.5%. The modes nearest Γ also stand for the longer waves that the mesh misses, so their shares, and those of the lowest frequencies, depend on the mesh. The four-phonon rates are sampled at random, so the lifetime and share of a mode that is scattered mostly that way can be far off.", "It would be 96% higher without four-phonon scattering, the same with one isotope of each element, and the same by relaxation times, which treat every collision as resisting the flow. The rise without four-phonon scattering is more than those collisions' share suggests, partly since it rests on modes with little other scattering, which are sampled coarsely. Tunnelling between modes gives 32% of it, or 0.13 W/(m K), which is left out of the shares of the heat above. Our own correction for the longest sound waves, which phono3py's mesh samples poorly, gives 6% of the conductivity. In grains of 100 nm, whose walls scatter every phonon, it is 0.38 W/(m K), or 95% as much. That includes 0.13 W/(m K) of tunnelling, which was calculated again with the walls' scattering added to the modes' widths. Of the heat in those grains, tunnelling aside, half is carried below 29 cm⁻¹ and nine tenths below 86, and the lowest three branches carry 65%. With tunnelling, the conductivity within such a grain is 0.56 W/(m K) along a, 0.21 along b and 0.36 along c. Tunnelling isn't calculated again for the mean values without four-phonon scattering and with one isotope of each element, but is held at 0.13 W/(m K).", "By the fitted force constants, the lowest optical mode at Γ is 32 cm⁻¹, with 64% of its kinetic energy on Cs, 20% on S and 13% on Se; and the lowest mode of the waves that double the cell, at q = (0, 1/2, 1/2), is 21 cm⁻¹, moving the atoms mostly along a, with 44% of its kinetic energy on Cs, 36% on Se and 13% on S. Under 40 cm⁻¹ the fit can be off by tens of cm⁻¹, and can hide a weak instability. A mode can be low because its atoms are heavy, so these shares needn't show which atom is held most loosely.", "At 600 K its phonons are strongly damped. Heat then also shifts their frequencies, which is left out, and can change the value by a third or more.", "A separate calculation of its harmonic spectrum, by frozen waves, found no imaginary mode at its own wavevectors."]}, "run_times": {"this_property": ["Drawing of randomly displaced supercells: 2 s on 4 vCPUs (AMD EPYC).", "r²SCAN+rVV10 single point, 132 runs: from 4 s (30 atoms, 9 k-points) to 38 s (50 atoms, 6 k-points) on 16 vCPUs, summing to 30 min.", "r²SCAN DFPT permittivity and Born charges with their ground state (10 atoms, 72 k-points, further k-points of its own for the field's response): 19 s on 16 vCPUs (Intel Xeon).", "phono3py and FourPhonon, phonon Boltzmann transport with three-phonon scattering and randomly sampled four-phonon processes, after a fit of force constants to given forces (10 atoms, 882 three-phonon q-points): 2.5 min on 16 vCPUs (AMD EPYC).", "Together these used 8.7 vCPU-hours."]}}